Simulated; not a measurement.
{"formula": "Ga1.75Y0.25Se3", "space_group": "Cc", "property": "random alloy", "of": {"alloy": "(Ga1-xYx)2Se3", "x": 0.125}, "method": {"name": "r²SCAN on a special quasirandom cell of 80 atoms, at 0 K and without the entropy of mixing; the gap is HSE06's without spin–orbit coupling, self-consistent on one k-point, plus what a dense mesh adds in the end members, and with degenerate band edges averaged", "program": "The DFT code, and icet 4.0 for the arrangement", "known_error": "In our tests on 150 semiconductors to which it gave 1 to 4 eV, HSE06 missed the measured gap by 0.3 eV on average, and was up to about 1 eV too narrow in ionic ones."}, "notes": ["A point with no name holds a band edge of an end member, and in the alloy may lie on a valley's slope.", "The gap with spin–orbit coupling is HSE06's, less the 0.04 eV that the coupling takes from the end members' gaps in r²SCAN, in proportion.", "The cell holds only 4 Y atoms, so it is a rough stand-in for a random alloy.", "The distances are means over each shared site's 4 nearest atoms in the structure that is given, and leave out any bond that the cell has formed since.", "Y is spread evenly over 2 kinds of site, though real atoms may prefer one.", "Coordinates of k are in the reciprocal axes of the conventional cell."], "caution": "Some of these results are doubtful; see the notes after them.", "structure": {"cell": {"a": 6.824, "b": 11.959, "c": 6.814, "beta": 109.23}, "sites": [[{"Ga": 0.875, "Y": 0.125}, "4a", 0, 0.0833, 0], [{"Ga": 0.875, "Y": 0.125}, "4a", 0.0375, 0.2494, 0.5137], ["Se", "4a", 0.1336, 0.4143, 0.3729], ["Se", "4a", 0.1484, 0.2559, 0.8988], ["Se", "4a", 0.163, 0.0784, 0.3861]], "relaxed_in": "r²SCAN", "starting_structure": "one between the relaxed Ga2Se3 and Y2Se3, both begun in the structure of Ga2Se3, which is a measured one from the Crystallography Open Database"}, "values": {"band_gap_eV": 2.09, "band_gap_with_spin_orbit_eV": 2.05, "gap_type": "direct", "valence_top_at": "Γ", "conduction_bottom_at": "Γ", "gaps_to_the_conduction_edge_at_other_points_eV": {"near k = (0.36, 1, −0.37)": 2.44, "zone-boundary point k = (0.5, 0.5, −0.5)": 2.7}, "bowing_at_this_x_eV": null, "end_members_gaps_in_this_structure_eV": {"Ga2Se3": 2.11, "Y2Se3": 3.09}, "mixing_energy_meV_per_atom": 17.9, "interaction_parameter_eV_per_shared_site": 0.409, "formation_energy_eV_per_atom": -0.82, "density_g_per_cm3": 4.82, "volume_Å3_per_atom": 26.25, "volume_above_vegards_law_percent": -1.8, "mean_lengths_of_the_given_structures_bonds_Å": {"Ga–Se": 2.44, "Y–Se": 2.75}}, "ground_state": {"method": "r²SCAN", "program": "dft", "energy_above_hull_meV_per_atom": 71}, "notes_on_the_results": {"notes": ["The cell didn't keep the structure that is given, since its atoms moved up to 1.1 Å from their sites, so its values are those of a distorted form.", "The bowing has no value, since the cell left the end members' symmetry. Taken as they stand, the gaps would give 1.70 eV.", "That figure is of the gap at Γ, which is 2.11 eV in Ga2Se3 and 3.46 in Y2Se3.", "Among measured and predicted phases the hull is of Ga2Se3 (Cc) and Y2Se3 (Fddd), and lies 53 meV per atom below the end members in this structure, from which the mixing energy is taken.", "The structure is the supercell's average, in Ga2Se3's symmetry, and the atoms lie up to 1.06 Å from its sites. A learned potential took the relaxation's first steps, and DFT finished it.", "The formation energy is relative to α-Ga, hcp Y (ferromagnetic in r²SCAN, unlike the real metal; the moments lower that metal by about 40 meV per Y atom) and trigonal Se."]}, "run_times": {"this_property": ["r²SCAN single point, 2 runs (10 atoms): 22 s (36 k-points, spin-polarised) and 80 s (180 k-points) on 4 vCPUs.", "r²SCAN relaxation (10 atoms, 36 k-points, 5 steps): 20 s on 4 vCPUs (Intel Xeon 6975P-C).", "r²SCAN single point with band energies, 2 runs (10 atoms, 36 k-points): 6 s (bands at 5 k-points) and 14 s (bands at 68 k-points) on 4 vCPUs (AMD EPYC).", "The learned potential PET-MAD, first guess at the structure, which DFT may not use (10 atoms): 12 s on 4 vCPUs (AMD EPYC).", "r²SCAN single point, 4 runs (10 atoms): from 21 s (64 k-points) to 28 s (3×3×3 k-mesh, spin-polarised) on 4 vCPUs (AMD EPYC), summing to 96 s.", "r²SCAN relaxation, 3 runs (10 atoms): from 14 s (3×3×3 k-mesh, 2 steps) to 30 s (3×3×3 k-mesh, 8 steps) on 4 vCPUs (AMD EPYC), summing to 62 s.", "r²SCAN relaxation, 2 runs: 11 s (10 atoms, 96 k-points, 2 steps) and 3.0 min (80 atoms, 2×2×2 k-mesh, 8 steps) on 16 vCPUs (AMD EPYC).", "r²SCAN single point with band energies, 2 runs: 13 s (10 atoms, 3×3×3 k-mesh, bands at 82 k-points) and 52 s (80 atoms, 1 k-point, bands at 7 k-points) on 16 vCPUs (AMD EPYC).", "r²SCAN single point with band energies, 4 runs (10 atoms): from 9 s (8 k-points, bands at 6 k-points) to 24 s (3×3×3 k-mesh, bands at 26 k-points) on 4 vCPUs (AMD EPYC), summing to 65 s.", "The learned potential PET-MAD, relaxations of the shaken end members, with the choice of their supercell (80 atoms): 56 s on 4 vCPUs (AMD EPYC).", "HSE06 single point with band energies, 4 runs (10 atoms, bands at 6 k-points): from 25 s (36 k-points) to 38 s (8 k-points) on 16 vCPUs (AMD EPYC), summing to 2.1 min.", "icet and the learned potential PET-MAD, search for a special quasirandom structure, and its relaxation to start DFT from (80 atoms): 84 s on 4 vCPUs (AMD EPYC).", "r²SCAN+SOC single point with band energies, 2 runs (10 atoms, 8 k-points, bands at 6 k-points): 30 to 38 s each on 4 vCPUs (AMD EPYC).", "HSE06 single point with unfolded bands (80 atoms, 1 k-point, bands at 5 k-points): 33 min on 32 vCPUs (AMD EPYC).", "Together these used 20 vCPU-hours.", "Its runs, timed or not, include those on its pure end members."]}}